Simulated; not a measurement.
{"formula": "C14H10BrNO2", "space_group": "P-1", "property": "Bader charges", "method": {"name": "r²SCAN+rVV10, with Bader's analysis of the density", "program": "our DFT code", "known_error": "In our tests on over 100 crystals, our DFT code's and VASP's mean charges of an element differed by 0.01 e in the median, and by about 0.3 e at most, in perchlorates, where our DFT code's match a calculation with all the electrons."}, "notes": ["Sites are numbered by element in the order of the structure's list, and are given only where an element's atoms differ by 0.05 e or more.", "A Bader charge is not an oxidation state: in a salt it's usually smaller, and in an alloy it also counts how the atoms share the space.", "Our own script averages the atoms' charges, and gives any maximum of the density on a bond between two like atoms of a non-metal or metalloid to those atoms.", "The remaining notes are on the crystal's structure and ground state.", "In a crystal of molecules, the gap in r²SCAN+rVV10 was typically 35 to 45% narrower than by G₀W₀ in our tests."], "values": {"mean_charges_e": {"C": 0.22, "H": 0.07, "O": -1.19, "N": -1.27, "Br": -0.06}, "charges_of_unlike_sites_e": {"C1": 0.34, "C2": 0.01, "C3": -0.06, "C4": 0.44, "C5": -0.02, "C6": 0.45, "C7": -0.03, "C8": 0.03, "C9": 2.08, "C10": -0.06, "C11": -0.04, "C12": -0.05, "C13": -0.04, "C14": -0.05, "H1": 0.07, "H2": 0.07, "H3": 0.09, "H4": 0.06, "H5": 0.06, "H6": 0.04, "H7": 0.07, "H8": 0.12, "H9": 0.08, "H10": 0.05, "O1": -1.25, "O2": -1.14}, "mean_basin_volumes_Å3": {"C": 9.9, "H": 6.2, "O": 16.0, "N": 11.3, "Br": 33.2}}, "structure": {"cell": {"a": 5.262, "b": 9.932, "c": 11.572, "alpha": 108.88, "beta": 101.97, "gamma": 92.28}, "sites": [["C", "2i", 0.0026, 0.1764, 0.158], ["C", "2i", 0.0523, 0.327, 0.7095], ["C", "2i", 0.0754, 0.4752, 0.7382], ["C", "2i", 0.0602, 0.4442, 0.1777], ["C", "2i", 0.1055, 0.74, 0.2379], ["C", "2i", 0.2156, 0.5159, 0.1261], ["C", "2i", 0.2199, 0.1434, 0.2487], ["C", "2i", 0.2457, 0.6618, 0.1538], ["C", "2i", 0.2536, 0.2845, 0.0469], ["C", "2i", 0.2636, 0.216, 0.3778], ["C", "2i", 0.3612, 0.909, 0.5849], ["C", "2i", 0.3874, 0.044, 0.2042], ["C", "2i", 0.4047, 0.9825, 0.7129], ["C", "2i", 0.4728, 0.1906, 0.4604], ["H", "2i", 0.0561, 0.9143, 0.9292], ["H", "2i", 0.1222, 0.8555, 0.2634], ["H", "2i", 0.1691, 0.8001, 0.8041], ["H", "2i", 0.1587, 0.264, 0.6442], ["H", "2i", 0.1343, 0.2934, 0.4136], ["H", "2i", 0.1989, 0.9288, 0.5199], ["H", "2i", 0.278, 0.0603, 0.7505], ["H", "2i", 0.3714, 0.7122, 0.1126], ["H", "2i", 0.3592, 0.9879, 0.1044], ["H", "2i", 0.491, 0.7509, 0.4397], ["O", "2i", 0.3276, 0.176, 0.9863], ["O", "2i", 0.3319, 0.4178, 0.0462], ["N", "2i", 0.0853, 0.2997, 0.1253], ["Br", "2i", 0.2907, 0.5578, 0.6602]], "relaxed_in": "r²SCAN+rVV10", "starting_structure": "a measured one from the Crystallography Open Database"}, "ground_state": {"method": "r²SCAN+rVV10", "program": "our DFT code", "energy_above_hull_meV_per_atom": 257, "magnetic_order": "none"}, "run_times": {"this_property": ["Our DFT code, r²SCAN+rVV10 single point with Bader charges (56 atoms, 72 k-points): 37 s on 16 vCPUs (Intel Xeon)."]}}